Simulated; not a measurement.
{"formula": "Rb4B9S9", "space_group": "P-1", "property": "surface energy and band edges", "of": {"face": "(0 0 1)", "termination": "Rb, with S at 0.21 Å beneath it as cut"}, "method": {"name": "r²SCAN on a slab, with HSE06 for the band edges that are marked so", "program": "dft", "known_error": "In our tests on ten faces, ionisation energies were on average 0.4 eV off in HSE06 and 0.8 in r²SCAN, and up to 1.1 and 1.7 too low (MgO), and seven faces' affinities 0.3 and 0.4 eV off on average, and up to 0.9 and 1.2; the surface energy is untested."}, "notes": ["The band edges are the crystal's own, and leave out the face's states in the gap.", "The cut breaks 14.4 Rb–S (3.45 to 3.73 Å) bonds per nm², besides 4.1 Rb–B (3.61 to 3.65 Å) contacts, for the two new faces together.", "The slab is bare and stoichiometric. A learned potential (PET-OMat) chose its cut and starting positions, from which r²SCAN relaxed it, with its middle held. A reconstruction may have been missed.", "The remaining notes are on the crystal's structure and ground state.", "The gap in r²SCAN is typically 20 to 30% too narrow, by our tests."], "values": {"surface_energy_J_per_m2": 0.17, "ionisation_energy_eV": 4.77, "electron_affinity_eV": 1.34, "ionisation_energy_hse06_eV": 5.17, "electron_affinity_hse06_eV": 1.12, "gap_at_face_eV": 3.3, "filled_surface_states_above_valence_top_eV": 0.12, "tensile_surface_stress_averaged_over_directions_N_per_m": -0.1, "outer_atoms_move_out_from_slab_middle_A": {"Rb": -0.07}}, "structure": {"cell": {"a": 10.089, "b": 10.194, "c": 10.687, "alpha": 91.57, "beta": 104.69, "gamma": 109.38}, "sites": [["Rb", "2i", 0.1144, 0.376, 0.1305], ["Rb", "2i", 0.1446, 0.007, 0.3728], ["Rb", "2i", 0.253, 0.6226, 0.4716], ["Rb", "2i", 0.3188, 0.3808, 0.7529], ["B", "2i", 0.135, 0.8179, 0.6862], ["B", "2i", 0.1675, 0.763, 0.1444], ["B", "2i", 0.3315, 0.9667, 0.0179], ["B", "2i", 0.368, 0.8558, 0.9122], ["B", "2i", 0.373, 0.0245, 0.8721], ["B", "2i", 0.4253, 0.2609, 0.2532], ["B", "2i", 0.438, 0.8636, 0.0839], ["B", "2i", 0.4503, 0.1416, 0.0211], ["B", "2i", 0.4902, 0.041, 0.1489], ["S", "2i", 0.0171, 0.2604, 0.4508], ["S", "2i", 0.0231, 0.6593, 0.2033], ["S", "2i", 0.1514, 0.9105, 0.0534], ["S", "2i", 0.2152, 0.7121, 0.7982], ["S", "2i", 0.2209, 0.0121, 0.7246], ["S", "2i", 0.3394, 0.7246, 0.1707], ["S", "2i", 0.4038, 0.3754, 0.3661], ["S", "2i", 0.4057, 0.2915, 0.0794], ["S", "2i", 0.4738, 0.1076, 0.3053]], "relaxed_in": "r²SCAN", "starting_structure": "a measured one from the Crystallography Open Database", "slab": {"atoms": 132, "thickness_A": 30.8, "surface_cell": {"a": 10.09, "b": 10.19, "gamma": 109.4}}}, "ground_state": {"method": "r²SCAN", "program": "dft", "energy_above_hull_meV_per_atom": 0, "magnetic_order": "none"}, "notes_on_the_results": {"notes": ["Another cut of this face gives 0.17 J/m²."]}, "run_times": {"this_property": ["The learned potential PET-OMat, first guess at the structure, which DFT may not use (44 atoms): 15 s on 4 vCPUs (Intel Xeon).", "The learned potential PET-OMat, screening and relaxations of candidate slabs, 4 runs: from 2.3 min (at most 128 atoms, 1 face) to 9.5 min (at most 128 atoms, 12 faces) on 16 vCPUs, summing to 19 min.", "r²SCAN relaxation in a fixed cell, 8 runs (4 k-points, cell with vacuum): from 36 s (88 atoms, 5 steps) to 81 s (132 atoms, 6 steps) on 16 vCPUs, summing to 7.7 min.", "r²SCAN single point, 15 runs: from 9 s (44 atoms, 12 k-points) to 46 s (132 atoms, 4 k-points, cell with vacuum) on 16 vCPUs, summing to 6.8 min.", "r²SCAN single point with band energies, 5 runs: from 9 s (44 atoms, 8 k-points, bands at 1 k-point) to 2.4 min (132 atoms, 4 k-points, bands at 14 k-points, cell with vacuum) on 16 vCPUs (AMD EPYC), summing to 8.3 min.", "HSE06 single point with band energies (44 atoms, 8 k-points, bands at 2 k-points): 35 s on 32 vCPUs (Intel Xeon).", "HSE06 single point, 4 runs (88 atoms, 4 k-points, cell with vacuum): 2.6 to 3.9 min each on 16 vCPUs, summing to 12 min.", "Together these used 15 vCPU-hours.", "These runs were for 4 cuts of its faces together."]}}